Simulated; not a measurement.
{"formula": "Tl2AgBrCl3", "space_group": "Amm2", "property": "effective masses", "method": {"name": "r²SCAN+rVV10 without spin–orbit coupling or phonons, as the bare bands' conductivity masses, averaged over each edge's carriers at 300 K", "program": "The DFT code and BoltzTraP2 26.3.1"}, "notes": ["A carrier's mass is the harmonic mean over directions.", "The distance to the next band is the least at one k-point, among the states within 0.1 eV of the edge.", "The moments are held in their order, which a real crystal may have lost at 300 K. Another order, even of nearly the same energy, can halve or double a heavy mass.", "Values are capped at 50 mₑ. A heavier mass is only rough, and the interpolation's noise can make it far too light.", "The remaining notes are on the crystal's structure and ground state.", "Without a U, the gap in r²SCAN+rVV10 of a compound with moments on an open d shell can be several times too narrow.", "r²SCAN+rVV10 can choose the wrong magnetic order, or give one to a crystal that really has none."], "caution": "Some of these results are doubtful; see the notes after them.", "structure": {"cell": {"a": 4.069, "b": 10.519, "c": 10.141}, "sites": [["Tl", "4d", 0, 0.241, 0], ["Ag", "2b", 0.5, 0, 0.2525], ["Br", "2b", 0.5, 0, 0.5053], ["Cl", "2b", 0.5, 0, 0.01], ["Cl", "4e", 0.5, 0.2317, 0.2516]], "relaxed_in": "r²SCAN+rVV10", "starting_structure": "a calculated one from the Open Quantum Materials Database"}, "values": {"electron_mass_mₑ": 4.3, "electron_masses_by_direction_mₑ": {"along b": 2.2, "along c": 4.3, "along a": "over 50"}, "electron_density_of_states_mass_mₑ": 8.3, "effective_density_of_conduction_states_at_300_K_per_cm3": 6e+20, "distance_to_the_next_conduction_band_of_its_spin_eV": 2.8, "hole_mass_mₑ": 0.53, "hole_masses_by_direction_mₑ": {"along a": 0.44, "along b": 0.47, "along c": 0.76}, "hole_density_of_states_mass_mₑ": 0.51, "effective_density_of_valence_states_at_300_K_per_cm3": 9.2e+18, "distance_to_the_next_valence_band_of_its_spin_eV": 0.27}, "ground_state": {"method": "r²SCAN+rVV10", "program": "dft", "energy_above_hull_meV_per_atom": 83, "magnetic_order": "antiferromagnetic"}, "notes_on_the_results": {"notes": ["Electrons: 2.18 mₑ along b, 4.26 along c and 430 along a, with a harmonic mean of 4.31. Their density-of-states mass, with all bands and valleys, is 8.32 mₑ. At the edge's own wavevector, the next band of its spin lies 3.75 eV higher. Among the states within 0.1 eV of the edge, that vertical distance falls to about 2.80 eV.", "The gap of these bands, 0.32 eV, is well under HSE06's, 0.94, so their edges may be other states than the real ones, or have other shapes.", "The magnetic cell is twice as large as the crystal's primitive cell. That folds the bands, so the next band can be the same one, brought from another wavevector."], "on_the_method": {"known_error": "We have no test on magnets or on bands as narrow as its electrons', whose masses depend strongly on the functional, and whose real carriers often hop as small polarons."}}, "run_times": {"this_property": ["r²SCAN+rVV10 single point with band energies, 6 runs (14 atoms, 96 k-points, spin-polarised): from 18 s (bands at 27 k-points) to 1.9 min (bands at 320 k-points) on 16 vCPUs (Intel Xeon), summing to 7.0 min.", "BoltzTraP2, band interpolation and Boltzmann transport (14 atoms, 6 bands, 395 irreducible k-points): 10 s on 4 vCPUs (AMD EPYC).", "Together these used 1.9 vCPU-hours."]}}